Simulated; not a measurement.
{"formula": "Ba3Ti3O6(BO3)2", "space_group": "P-62m", "property": "spin–orbit splittings at the band edges", "method": {"name": "r²SCAN with spin–orbit coupling", "program": "dft", "known_error": "In our tests on 11 semiconductors with no atom heavier than tellurium, r²SCAN's split-off energies were typically 5% under the measured ones (in Carrier and Wei, arXiv:cond-mat/0403409), while its gaps are usually too narrow, and its spin splittings have had only one test against measurement (Sakano et al., arXiv:1205.3005)."}, "notes": ["The bands, and so the gap, were made self-consistent with spin–orbit coupling, with no atom moved.", "The remaining notes are on the crystal's structure and ground state.", "The gap in r²SCAN is typically 20 to 30% too narrow, by our tests."], "values": {"r²SCAN_gap_without_the_coupling_eV": 2.64, "r²SCAN_gap_with_the_coupling_eV": 2.63, "valence_top_at": "A", "conduction_bottom_at": "Γ", "valence_spin_splitting_meV": 0, "valence_spin_splitting_coefficient_α_eV_Å": "under 0.05", "conduction_spin_splitting_meV": 0, "conduction_spin_splitting_coefficient_α_eV_Å": "under 0.05"}, "structure": {"cell": {"a": 8.8, "c": 3.814}, "sites": [["Ba", "3f", 0.4041, 0, 0], ["Ti", "3g", 0.7657, 0, 0.5], ["B", "2d", "1/3", "2/3", 0.5], ["O", "3f", 0.7363, 0, 0], ["O", "3g", 0.1854, 0, 0.5], ["O", "6k", 0.1859, 0.6813, 0.5]], "relaxed_in": "r²SCAN", "starting_structure": "a measured one from the Crystallography Open Database"}, "ground_state": {"method": "r²SCAN", "program": "dft", "energy_above_hull_meV_per_atom": 14, "magnetic_order": "none"}, "notes_on_the_results": {"notes": ["Without the coupling, neither edge is a threefold level that lies clear of the other bands, so no split-off energy is given.", "Spins at the valence edge: the band's two branches lie within 1 meV of each other. Near A they have no splitting that is linear in k, or one with a coefficient under 0.05 eV Å.", "Spins at the conduction edge: the band's two branches lie within 1 meV of each other. Near Γ they have no splitting that is linear in k, or one with a coefficient under 0.05 eV Å."]}, "run_times": {"this_property": ["r²SCAN+SOC single point with band energies (20 atoms, 54 k-points, with a search for the band edges): 4.3 min on 16 vCPUs (Intel Xeon)."]}}